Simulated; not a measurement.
{"formula": "Sc2Rh4Ir2B", "space_group": "I4/mmm", "property": "Bader charges", "method": {"name": "r²SCAN, with Bader's analysis of the density", "program": "our DFT code", "known_error": "In our tests on over 100 crystals, our DFT code's and VASP's mean charges of an element differed by 0.01 e in the median, and by about 0.3 e at most, in perchlorates, where our DFT code's match a calculation with all the electrons."}, "notes": ["A Bader charge is not an oxidation state: in a salt it's usually smaller, and in an alloy it also counts how the atoms share the space.", "Our own script averages the atoms' charges, and gives any maximum of the density on a bond between two like atoms of a non-metal or metalloid to those atoms.", "Electrons between the atoms, as in an electride, count as an atom's unless the density has a maximum there.", "The values leave out spin–orbit coupling."], "structure": {"cell": {"a": 5.645, "c": 7.975}, "sites": [["Sc", "4d", 0, 0.5, 0.25], ["Rh", "8h", 0.259, 0.259, 0], ["Ir", "4e", 0, 0, 0.2583], ["B", "2a", 0, 0, 0]], "relaxed_in": "r²SCAN", "starting_structure": "a calculated one from the Alexandria database"}, "values": {"mean_charges_e": {"Sc": 1.66, "Rh": -0.46, "Ir": -0.82, "B": 0.19}, "mean_basin_volumes_Å3": {"Sc": 9.4, "Rh": 16.3, "Ir": 18.8, "B": 5.5}}, "ground_state": {"method": "r²SCAN", "program": "our DFT code", "energy_above_hull_meV_per_atom": 0, "magnetic_order": "none"}, "run_times": {"this_property": ["Our DFT code, r²SCAN single point with Bader charges (9 atoms, 9×9×9 k-mesh): 36 s on 4 vCPUs (AMD EPYC)."]}}